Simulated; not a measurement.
{"formula": "AgAlS2", "space_group": "P3m1", "property": "point defect", "of": {"defect": "Al vacancy"}, "method": {"name": "r²SCAN supercell at one k-point, searched from several starting structures in PBEsol, corrected for its size, and set against HSE06's band edges", "program": "VASP 6.6.1, with our DFT code for the band edges and the permittivity, and pydefect 0.10.1 for the correction", "known_error": "This sort of defect wasn't checked systematically, but donors' levels deeper than 0.1 eV were 0.4 eV from measured ones on average, and anion vacancies' 0.6 eV; formation energies were 0.5 eV off for Schottky and Frenkel pairs, nearly all in halides, and a like calculation of neutral oxygen vacancies was 0.8 eV off."}, "notes": ["Charges from +1 to −3 were calculated, in a supercell of 48 atoms whose images lie 9.8 Å apart. There, at one mean-value k-point, away from Γ, VASP relaxed 22 defect structures with PBEsol, and then, with r²SCAN, the best at each charge that the defect held. A relaxation stops, often at its first step in the second functional, once it is predicted to gain under 4 meV more in the first or 8 meV in the second, and that gain is counted. One that runs out of steps may have up to 50 meV left. The size correction (after Kumagai and Oba) uses a static permittivity of 10 to 33 by axis.", "Each charge's spin was chosen at a k-point that splits degenerate levels, and in PBEsol unless another came close there, so a higher one may be the true one.", "The remaining notes are on the crystal's structure and ground state.", "The measured crystal that matches it was made under high pressure, and may be only metastable at normal pressure.", "A real form can lie above another if it is made at high pressure or temperature. DFT can also misrank two forms, as r²SCAN puts rutile above anatase, and hcp Co above bcc.", "r²SCAN puts Cu's and Ag's filled d levels too high, so such a compound's gap is typically 0.6 to 1.1 eV too narrow, and can close."], "caution": "Some of these results are doubtful; see the notes after them.", "values": {"stable_charges": null, "transition_levels": null, "formation_energy_with_fermi_level_at_valence_band_top_eV": null, "formation_energy_with_fermi_level_in_mid_gap_eV": null}, "structure": {"cell": {"a": 3.517, "c": 6.852}, "sites": [["Ag", "1a", 0, 0, 0], ["Al", "1b", "1/3", "2/3", 0.4652], ["S", "1a", 0, 0, 0.6462], ["S", "1c", "2/3", "1/3", 0.2614]], "relaxed_in": "r²SCAN", "starting_structure": "a measured one from the Crystallography Open Database"}, "ground_state": {"method": "r²SCAN", "program": "our DFT code", "energy_above_hull_meV_per_atom": 74, "magnetic_order": "none"}, "notes_on_the_results": {"notes": ["The band edges are HSE06's, by our DFT code, 2.8 eV apart. Aligned by the mean electrostatic potential, HSE06's valence-band top lies 0.44 eV below r²SCAN's, and its conduction-band bottom 0.10 eV above r²SCAN's, whose gap is 2.30 eV with the supercell's settings. Unless it is said below, a deep level stays put while those edges move, so its depth changes by that edge's shift.", "The defect's levels aren't settled, since at a charge of +1, −1, −2 and −3 the whole cell rearranged. Started from the same rearrangement, the perfect supercell falls by 0.61 eV in PBEsol, so at the search's rough settings the crystal itself isn't stable.", "The study goes on without counting those runs of the defect, so none of the numbers below is settled. That leaves no calculated state at a charge of −2 and −3, though one there may be stable. It may lie far lower, so any formation energy below may be far too high, and any charge beyond those that were calculated is a guess. Started from the distortion around one of the defect's states, the perfect supercell falls by 0.61 eV in PBEsol, and each state's energy may hold a gain of that kind. As the Fermi level rises through the gap, the defect's charge goes from +1 to −1. (+1/−1) lies 0.50 eV above the valence-band top and 2.34 eV below the conduction-band bottom. It takes more than one electron at once (negative U), and there the charge 0 lies 0.14 eV higher. At a charge of +1 and −1 the hole has a wide orbital made of the band's own states, so that hole's energy is counted from the valence-band top, and moves with it from r²SCAN to HSE06. But one of the defect's orbitals is on the border between those that move with their band edge and those that don't, which leaves its donor level, its acceptor level, its deepest level and its formation energy unsettled.", "At a charge of −1, its 6 nearest S (at first 2.38 to 2.46 Å away) move by up to 0.3 Å outwards. At a charge of +1, with two unpaired electrons and 40% of the atoms' spin on three S, its 6 nearest S (at first 2.38 to 2.46 Å away) move by up to 0.3 Å outwards and 0.1 Å inwards.", "Formation energy, not settled: 3.06 eV with the Fermi level in mid-gap (3.48 eV at the valence-band top and 1.64 eV at the conduction-band bottom), under the conditions of growth that favour the defect most, with a chemical potential, counted from the element at 0 K, of −3.11 eV for Al, in equilibrium with solid AgS₂ (structure by analogy). Under the conditions that favour it least, it costs 0.74 eV more.", "At a charge of +1 the defect can capture an electron from the conduction-band bottom, which frees 2.20 eV. Its luminescence isn't settled, since its level (+1/0) turns on whether one of its orbitals moves with a band edge, which is in doubt, so these numbers are only for information. The atoms then move, by 10.4 amu^½ Å in mass-weighted distance, and give 0.18 eV to phonons, so the emission peaks at 2.02 eV. Of that relaxation, 0.13 eV is the correction for the cell's size, mostly for the ions' polarisation beyond it. The motion and its forces are only those within the cell. They relax too little within the cell for the phonons' energy to be told from noise, but by a classical estimate the band is 0.23 eV wide at half its height at 300 K. As it came, that energy is 28 meV, for a Huang–Rhys factor of 6.4, which is only for information. The two states' parabolas cross 5.7 eV up, which is the classical barrier to capture without light. Any error in HSE06's gap passes into these energies. This capture is at the level (+1/0), 0.64 eV above the valence-band top and 2.20 eV below the conduction-band bottom. That isn't among the levels above, since the state at a charge of 0 misses being stable by 0.14 eV where it comes nearest. In that state, with one unpaired electron and 35% of the atoms' spin on two S, its 6 nearest S (at first 2.38 to 2.46 Å away) move by up to 0.3 Å outwards.", "At a charge of +1, 0, −1, −2 and −3 at least one starting structure didn't settle, or rearranged the whole cell, and is left out. At a charge of −1 or above, the vacancy's holes can bond the anions around it in many ways. So further starting structures brought those anions together, or moved one towards the empty site. The most promising new structures, if any, were also relaxed in r²SCAN, and count where it finds them clearly lower. A still lower one isn't ruled out. Not every starting structure settled in the search for a distortion that traps a hole at a charge of −1, so a lower state at a charge of 0 may have been missed.", "These further numbers aren't settled. States at a charge of +1, −1, −2 and −3 aren't counted, since the whole cell rearranged. If they are counted, then by r²SCAN's own states, at +1, 0, −1, −2 and −3, (+1/−1) lies 1.17 eV above the valence-band top, (−1/−3) lies 1.22 eV above the valence-band top and the uncounted state at a charge of −2 misses being stable by 0.70 eV. A carrier in a wide orbital is counted from its band edge there, and moves with it from r²SCAN to HSE06. The energy of so spread a hole depends on the cell. At its one k-point, the perfect crystal's highest filled level lies 0.13 eV below the valence-band top. A rearranged cell's energy may include the 0.61 eV that the perfect supercell gains too. The formation energy in mid-gap is then 1.33 eV, under the conditions of growth that favour the defect most.", "The remaining notes are on the crystal's structure and ground state.", "The crystal lies 74 meV per atom above another structure of this formula, a measured one (COD 1509153) in space group I-42d."]}, "run_times": {"this_property": ["Our DFT code, r²SCAN single point (4 atoms, 196 k-points): 4 s on 4 vCPUs (AMD EPYC).", "Our DFT code, HSE06 single point with band energies (4 atoms, 196 k-points, bands at 4 k-points): 24 s on 16 vCPUs (AMD EPYC).", "Our DFT code, r²SCAN single point with band energies (4 atoms, 320 k-points, bands at 4 k-points): 5 s on 4 vCPUs (AMD EPYC).", "Our DFT code, r²SCAN DFPT Γ-point phonons, permittivity and Born charges with their ground state (4 atoms, 243 k-points, further k-points of its own for the field's response): 32 s on 4 vCPUs (AMD EPYC).", "Our DFT code, r²SCAN DFPT Γ-point phonons with their ground state (4 atoms, 972 k-points): 10 s on 16 vCPUs (AMD EPYC).", "pydefect, finite-size charge corrections, 25 runs: 2 to 3 s each on 4 vCPUs, summing to 61 s.", "Its runs, timed or not, include those on the perfect crystal, and any on an element, but not those behind its hull of competing phases."]}}